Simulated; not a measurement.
{"formula": "Sc6AlBi2", "space_group": "P-62m", "property": "magnetic ordering temperature, exchange couplings and magnons", "method": {"name": "r²SCAN linear response, with a classical Monte Carlo", "program": "The DFT code and UppASD 6.0.2"}, "notes": ["The spins are turned slightly, with all the electrons free to relax, and the energy is mapped on E = −Σ J e·e over pairs of unit vectors, so a positive J favours parallel spins.", "The Curie–Weiss temperature is much rougher than an ordering temperature, and can have the wrong sign where couplings compete.", "A coupling's neighbours are the number of such pairs that an atom of its first site has, on average.", "An element's sites are numbered as they come in the structure.", "The values leave out spin–orbit coupling.", "The remaining notes are on the crystal's structure and ground state.", "r²SCAN can give a metal moments that are too large, or that the real one lacks, and can choose the wrong order."], "caution": "Some of these results are doubtful; see the notes after them.", "values": {"curie_temperature_K": 450, "mean_field_temperature_K": 675, "curie_weiss_temperature_K": 653, "model_keeps_the_order": true, "magnon_bandwidth_meV": 764, "spin_wave_stiffness_meV_Å2": 525, "exchange_stiffness_pJ_per_m": 5.5, "mean_spins_with_what_they_induce_μB": {"Sc1": 0.99, "Sc2": 0.89}, "chief_couplings": [{"pair": "Sc2–Sc2", "distance_Å": 3.17, "neighbours": 2, "J_meV": 15.8}, {"pair": "Sc1–Sc2", "distance_Å": 3.42, "neighbours": 4, "J_meV": 31.8}, {"pair": "Sc1–Sc2", "distance_Å": 3.5, "neighbours": 2, "J_meV": 18.2}, {"pair": "Sc1–Sc2", "distance_Å": 5.34, "neighbours": 2, "J_meV": 5.3}, {"pair": "Sc1–Sc2", "distance_Å": 5.75, "neighbours": 4, "J_meV": 3.4}, {"pair": "Sc1–Sc1", "distance_Å": 4.07, "neighbours": 4, "J_meV": 4.9}, {"pair": "Sc1–Sc1", "distance_Å": 5.32, "neighbours": 2, "J_meV": -10.1}]}, "structure": {"cell": {"a": 7.686, "c": 4.253}, "sites": [["Sc", "3f", 0.3996, 0, 0], ["Sc", "3g", 0.7621, 0, 0.5], ["Al", "1a", 0, 0, 0], ["Bi", "2d", "1/3", "2/3", 0.5]], "relaxed_in": "r²SCAN", "starting_structure": "a calculated one from the Alexandria database"}, "ground_state": {"method": "r²SCAN", "program": "dft", "energy_above_hull_meV_per_atom": 16, "magnetic_order": "ferromagnetic"}, "notes_on_the_results": {"notes": ["In this calculation it is a metal. The moments on Al (0.15 μB) and Bi (0.19 μB) count as induced, and not as spins. Induced moments are by Hirshfeld's partitioning.", "All of one atom's couplings add up to: Sc1 +146, Sc2 +199 meV. The model fades them out between 12 and 24 Å, and each sum is of the faded ones, though the chief couplings are given whole. Couplings that aren't listed change these sums markedly.", "In the model this order is stable against every small turn, so no spiral, canting or other order lies lower.", "Moments this small change their size as they turn, which the model leaves out, so the temperatures may be wrong by a factor of two or more. Couplings that oppose this order cancel 36% of those that favour it. The Monte Carlo's figure is sensitive to errors in that share.", "The magnons are from linear spin-wave theory without anisotropy. Their stiffness is the geometric mean of three principal values that run from 440 to 580 meV Å². The higher magnons would be broadened by the electrons' spin flips. The model holds these small moments at a fixed size, so its magnons may be far off.", "The response is on a k-mesh of 588 points, with a smearing of 0.1 eV.", "A metal's distant couplings converge slowly. In our test on 142 metals of up to 16 atoms, by the force theorem, a k-mesh 1.5 times as fine, with the couplings faded out by 36 Å, changed the mean-field temperature by a median 1%. It changed those stiffnesses and magnon speeds that we would give as values by a median 3%, and one in ten by over 14%, and it reversed the order's stability against small turns in 9 of the metals."]}, "run_times": {"this_property": ["r²SCAN single point (9 atoms, 112 k-points, spin-polarised, light settings): 14 s on 4 vCPUs (AMD EPYC).", "r²SCAN single point with exchange couplings (9 atoms, 588 k-points, spin-polarised): 10 min on 16 vCPUs (Intel Xeon).", "UppASD, classical Heisenberg Monte Carlo temperature scan with the model's ground state and spin waves (6 spins and 4,770 couplings per cell, supercells of some thousands of spins): 5.3 min on 4 vCPUs (AMD EPYC).", "Together these used 3.1 vCPU-hours."]}}